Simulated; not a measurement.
{"formula": "NaTl2AlBr6", "space_group": "P-3m1", "property": "orbital make-up of the electronic states", "method": {"name": "r²SCAN+rVV10, with Löwdin's projections of the states", "program": "our DFT code", "known_error": "In our tests on 61 crystals, our DFT code and VASP agreed within 0.05 eV on a centre and 1 point on a share nine times in ten, but another choice of orbitals often changes a share by 10 to 60% of itself, and typically moves a centre by 0.1 eV, or by 0.3 for an early metal's d and 0.7 for a metal's p."}, "notes": ["Our DFT code projects the states on free atoms' orbitals, made orthogonal by Löwdin's method, and our own script averages over energy, so counts and shares are approximate.", "A shell's centre is the mean energy of the middle 80% of its filled states, over all its element's atoms, and its marks are the means around their 10% and 90% points. Its count includes its share of the bonds, so a formally empty shell has one too.", "Energies are from the valence-band top, and states are counted down to −17 eV. A shell may have gaps between its marks, so its centre is a mean and needn't be a level. Weight in a distant band can pull a mark far out, and the centre too.", "The shares of the highest filled and the lowest empty state are means over any states that are degenerate with them. Those within 0.3 eV can differ, since a flatter band nearby can outweigh that state.", "These states are calculated without spin–orbit coupling, which would split Br 4p and Tl 6p.", "The remaining notes are on the crystal's structure and ground state.", "Without spin–orbit coupling, the gap in r²SCAN+rVV10 of a halide of Tl or Pb is typically about 10% too narrow."], "caution": "Some of these results are doubtful; see the notes after them.", "values": {"filled_shells": {"Tl 6s": {"electrons_per_atom": 2.0, "centre_eV": -3.39, "lower_mark_eV": -4.3, "upper_mark_eV": -0.7}, "Tl 6p": {"electrons_per_atom": 0.7, "centre_eV": null, "lower_mark_eV": null, "upper_mark_eV": -0.7}, "Al 3p": {"electrons_per_atom": 1.7, "centre_eV": null, "lower_mark_eV": null, "upper_mark_eV": -2.5}, "Br 4p": {"electrons_per_atom": 5.4, "centre_eV": -1.5, "lower_mark_eV": -3.6, "upper_mark_eV": -0.4}}, "shares_within_0.3_eV_of_the_valence_band_top_percent": {"Br 4p": 98, "Tl 6s": 1, "the rest": 1}, "shares_within_0.3_eV_of_the_conduction_band_bottom_percent": {"Tl 6p": 29, "Br 4p": 21, "Al 3p": 1, "the rest": 49}, "shares_of_the_highest_filled_state_percent": {"Br 4p": 100}, "shares_of_the_lowest_empty_state_percent": {"Tl 6p": 26, "Br 4p": 22, "the rest": 52}}, "structure": {"cell": {"a": 7.256, "c": 6.871}, "sites": [["Na", "1a", 0, 0, 0], ["Tl", "2d", "1/3", "2/3", 0.3395], ["Al", "1b", 0, 0, 0.5], ["Br", "6i", 0.1635, 0.8365, 0.7108]], "relaxed_in": "r²SCAN+rVV10", "starting_structure": "a calculated one from the Alexandria database"}, "ground_state": {"method": "r²SCAN+rVV10", "program": "our DFT code", "energy_above_hull_meV_per_atom": 54, "magnetic_order": "none"}, "notes_on_the_results": {"notes": ["Part of Tl 6p lies far down, among the s bands, which pull its lower mark down to −14.0 eV, and can pull its centre too, which comes out at −3.62 eV, so neither is given as a value.", "Part of Al 3p lies far down, among the s bands, which pull its lower mark down to −13.9 eV, and can pull its centre too, which comes out at −6.92 eV, so neither is given as a value.", "The rest of the states lies in shells that aren't named, such as most elements' outer s, or in no orbital, as between the atoms. At the conduction-band bottom it is so large that the named shells are a poor description. Most metals' empty p shells aren't projected on, so their neighbours' counts and shares take in part of that weight."]}, "run_times": {"this_property": ["Our DFT code, r²SCAN+rVV10 single point with density of states (10 atoms, 4×4×4 k-mesh, 648-point k-mesh for the density of states): 8 s on 16 vCPUs (AMD EPYC)."]}}